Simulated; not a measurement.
{"material": "amorphous Sr₀.₆Ta₀.₄O₁.₆ on monolayer MoS₂", "family": "amorphous insulators on monolayer channels", "design": {"channel": "MoS2", "host": "Sr", "guest": "Ta", "share": 0.4, "nitrogen": 0}, "what": "one periodic stack of amorphous Sr₀.₆Ta₀.₄O₁.₆ and monolayer MoS₂, with two interfaces", "formula": "Mo12Sr24Ta16H8O68S24", "method": "A stack is periodic, with one perfect trigonal prismatic sheet of 12 formula units between the two faces of a film of the insulator. The film was melted and quenched alone by the learned potential PET-MAD, with every mass set to 25 u, and four hydrogens on each face, which extra anions balance (two H₂O in an oxide). Restraints kept it within 21 Å, the anions apart, and each hydrogen on an anion near its face. That potential, with D3's dispersion, laid the sheet on the film and set the stack's height. Then r²SCAN+rVV10 relaxed its atoms for up to about eight steps at Γ, and r²SCAN at one other k-point lined up the sheet and the film's middle by the potentials at their atoms. The insulator's edges are medians over 6 cells of the glass alone, which PET-MAD quenched and r²SCAN relaxed. They are from PBE0 with 1/ε∞ of exact exchange, in one snapshot of PET-MAD's zero-point and 300 K vibrations. The sheet is cut from the 2H crystal, as r²SCAN+rVV10 relaxes that. Its edges are the free sheet's in HSE06, each moved as spin–orbit coupling moves r²SCAN's. The code is our DFT code, but for the crystal, the spin–orbit shifts and the glass's ε∞, which are VASP's.", "check_against_measurements": {"summary": "This method failed its check, against 20 barriers for holes by photoemission on MoS₂ and WS₂ of one or more layers. A change of insulator was 1.31 eV off (root mean square), where 0.5 was allowed and predicting no change gives 1.28. The values were 1.0 eV off, and the worst, one each of TiO₂ and ZnO, 2.5 eV. Three changes of channel on silica were 0.95 eV off, against 0.57. Six conduction edges by internal photoemission were from 0.4 eV too low to 1.4 eV too high. These figures are from before hydrogen was tethered to the anions in the melt. The channel's gap, which the barrier for electrons subtracts, is unchecked, as are the density, the permittivity and the bonds.", "properties": {}}, "caveats": ["The barriers rest on the dipoles of the film's faces, which the potential and the assumed amount of hydrogen set, and the standard errors leave that out. The potential feels no long-range field, and nothing keeps a film unpolarised. So a stack's barriers are for the film's middle, between faces whose own can differ by 2 eV. An insulator that is grown on a sheet may meet it quite differently, and its screening of the sheet's gap isn't included.", "A stack has a gap if r²SCAN gives it over 0.3 eV at its one k-point. The others are averaged in, and the mean is unsound if they are the majority.", "By our own rule, a cell is partly crystallised if its cations' strongest Bragg peak is over half a perfect crystal's. Glassy ones have 0.15 to 0.4 of it, and some lie between.", "The hybrid's gaps of these glasses can miss those of real films by about 2 eV either way. Silica's is 9.9 eV against a measured 8.9 (Afanas'ev and Stesmans, 2000).", "The quick quench leaves defects in some films, such as molecules of water, or silicon with under four anions."], "this_stack": {"electron_barrier_ev": 3.376, "hole_barrier_ev": 0.699, "r2scan_gap_at_one_k_point_ev": 0.495}, "mean_of_all_stacks": {"electron_barrier_ev": 3.399, "hole_barrier_ev": 0.674, "percent_with_a_gap": 100.0}, "partly_crystallised": false, "strongest_bragg_peak_of_the_cations": 0.287, "closest_pair_across_without_hydrogen": {"atoms": "S–O", "angstrom": 2.96}, "hydrogens_on_no_anion": 0, "oxygens_with_two_or_more_hydrogens": 1, "quench_ps": 15.0, "structure_from_learned_potential": {"lattice_angstrom": [[11.0, 0.0, 0.0], [-5.5, 9.526, 0.0], [0.0, 0.0, 26.785]], "sites_fractional": [["Mo", 0.1712, 0.6708, 0.0656], ["S", 0.8398, 0.3387, 0.007], ["S", 0.8417, 0.3373, 0.1221], ["Mo", 0.337, 0.0033, 0.0658], ["S", 0.0053, 0.6717, 0.0076], ["S", 0.0052, 0.6715, 0.1241], ["Mo", 0.1717, 0.171, 0.0658], ["S", 0.8392, 0.8378, 0.0073], ["S", 0.838, 0.8391, 0.1226], ["Mo", 0.3382, 0.5054, 0.0656], ["S", 0.0067, 0.1715, 0.0071], ["S", 0.0053, 0.172, 0.1233], ["Mo", 0.5054, 0.8378, 0.0653], ["S", 0.1732, 0.506, 0.0072], ["S", 0.1719, 0.5052, 0.1234], ["Mo", 0.5051, 0.3392, 0.0658], ["S", 0.171, 0.0039, 0.0079], ["S", 0.1714, 0.0048, 0.1241], ["Mo", 0.6715, 0.6722, 0.0651], ["S", 0.3385, 0.3383, 0.0078], ["S", 0.3382, 0.339, 0.1239], ["Mo", 0.8394, 0.0049, 0.0648], ["S", 0.5046, 0.6709, 0.0072], ["S", 0.505, 0.6718, 0.1235], ["Mo", 0.6738, 0.1708, 0.065], ["S", 0.3377, 0.8378, 0.0075], ["S", 0.3378, 0.8373, 0.1234], ["Mo", 0.8394, 0.5054, 0.0656], ["S", 0.5048, 0.1713, 0.008], ["S", 0.5064, 0.1715, 0.1226], ["Mo", 0.0049, 0.8375, 0.0659], ["S", 0.6718, 0.5048, 0.0076], ["S", 0.6718, 0.5069, 0.1232], ["Mo", 0.0076, 0.3388, 0.0648], ["S", 0.6724, 0.0043, 0.0068], ["S", 0.6739, 0.0052, 0.1228], ["O", 0.3147, 0.3108, 0.8048], ["O", 0.5473, 0.1782, 0.388], ["O", 0.8929, 0.5168, 0.433], ["Ta", 0.8711, 0.5914, 0.3703], ["O", 0.5316, 0.6429, 0.3077], ["Sr", 0.1156, 0.5146, 0.4039], ["O", 0.8975, 0.3182, 0.3599], ["O", 0.76, 0.1902, 0.4471], ["Ta", 0.4224, 0.1218, 0.6388], ["O", 0.7908, 0.2055, 0.5975], ["Ta", 0.7078, 0.1739, 0.366], ["Sr", 0.2971, 0.0354, 0.5202], ["O", 0.8299, 0.4995, 0.5405], ["O", 0.7969, 0.5061, 0.7175], ["O", 0.9993, 0.9116, 0.7089], ["Sr", 0.0371, 0.8338, 0.2887], ["O", 0.5447, 0.55, 0.6002], ["Sr", 0.3801, 0.2575, 0.3656], ["O", 0.3163, 0.6373, 0.4592], ["O", 0.8172, 0.7826, 0.244], ["O", 0.1545, 0.5309, 0.7282], ["O", 0.1573, 0.0496, 0.3369], ["O", 0.9054, 0.3774, 0.7869], ["O", 0.0717, 0.2895, 0.4528], ["Ta", 0.8861, 0.7241, 0.7253], ["O", 0.5289, 0.9302, 0.2275], ["O", 0.4857, 0.2306, 0.5834], ["Sr", 0.7465, 0.4266, 0.628], ["O", 0.2235, 0.458, 0.252], ["Sr", 0.9222, 0.3521, 0.267], ["O", 0.0414, 0.6525, 0.6338], ["O", 0.3136, 0.8956, 0.4491], ["Sr", 0.7216, 0.9412, 0.2744], ["O", 0.7867, 0.0858, 0.7202], ["Sr", 0.5497, 0.4588, 0.7474], ["O", 0.5728, 0.8344, 0.463], ["O", 0.4265, 0.3058, 0.2758], ["Sr", 0.2818, 0.3545, 0.6134], ["O", 0.2857, 0.924, 0.2683], ["O", 0.0379, 0.8144, 0.5063], ["O", 0.7182, 0.64, 0.4759], ["O", 0.5403, 0.9802, 0.8042], ["O", 0.8941, 0.3481, 0.6801], ["O", 0.861, 0.7594, 0.362], ["Sr", 0.4752, 0.5872, 0.5155], ["O", 0.2746, 0.1493, 0.6589], ["O", 0.5512, 0.7326, 0.6786], ["Ta", 0.3329, 0.5399, 0.3081], ["O", 0.2813, 0.0424, 0.7871], ["Ta", 0.6552, 0.7296, 0.6226], ["O", 0.5515, 0.241, 0.6877], ["Ta", 0.8654, 0.1628, 0.6594], ["O", 0.0251, 0.2142, 0.8009], ["Sr", 0.0227, 0.1613, 0.3674], ["O", 0.4144, 0.6902, 0.7642], ["O", 0.9526, 0.1467, 0.2793], ["O", 0.725, 0.3648, 0.2224], ["Ta", 0.7439, 0.0127, 0.4593], ["Sr", 0.6465, 0.3722, 0.4578], ["Ta", 0.2122, 0.2706, 0.4885], ["O", 0.5317, 0.0022, 0.5224], ["O", 0.5736, 0.8034, 0.5717], ["O", 0.0287, 0.6871, 0.7547], ["Ta", 0.9673, 0.4895, 0.7332], ["Sr", 0.5041, 0.1459, 0.2397], ["Sr", 0.3325, 0.8935, 0.356], ["Sr", 0.1559, 0.1595, 0.7334], ["O", 0.7556, 0.7096, 0.7708], ["O", 0.2557, 0.396, 0.3555], ["Sr", 0.6681, 0.2029, 0.7581], ["Sr", 0.6551, 0.862, 0.7601], ["Ta", 0.8586, 0.6769, 0.5219], ["O", 0.6637, 0.4891, 0.376], ["Ta", 0.3847, 0.8106, 0.4882], ["Ta", 0.3455, 0.6117, 0.7011], ["O", 0.3296, 0.1334, 0.897], ["O", 0.8841, 0.5448, 0.3042], ["O", 0.5579, 0.2953, 0.8113], ["O", 0.276, 0.5932, 0.6299], ["O", 0.3135, 0.7949, 0.6868], ["O", 0.6852, 0.9923, 0.3761], ["O", 0.2248, 0.4159, 0.5343], ["O", 0.2852, 0.6624, 0.336], ["Sr", 0.2835, 0.8214, 0.7741], ["O", 0.8723, 0.9724, 0.4328], ["Sr", 0.6414, 0.7053, 0.3942], ["O", 0.3514, 0.445, 0.7012], ["Sr", 0.9514, 0.3413, 0.5203], ["O", 0.5301, 0.0132, 0.6275], ["O", 0.0797, 0.7245, 0.3718], ["Ta", 0.6444, 0.0047, 0.5775], ["O", 0.2605, 0.937, 0.6097], ["Sr", 0.0402, 0.9702, 0.6154], ["Sr", 0.0591, 0.905, 0.4194], ["Sr", 0.1861, 0.2153, 0.2503], ["O", 0.2813, 0.7576, 0.5484], ["O", 0.6735, 0.1523, 0.2979], ["O", 0.1676, 0.1492, 0.5458], ["O", 0.7754, 0.6896, 0.665], ["O", 0.2179, 0.1328, 0.4444], ["O", 0.8188, 0.7661, 0.5738], ["Ta", 0.3722, 0.1934, 0.8291], ["Sr", 0.6543, 0.5185, 0.2715], ["O", 0.804, 0.056, 0.5256], ["O", 0.4129, 0.3746, 0.4755], ["Ta", 0.229, 0.7436, 0.6223], ["O", 0.7762, 0.9703, 0.6273], ["O", 0.045, 0.196, 0.6551], ["H", 0.7502, 0.4022, 0.1893], ["H", 0.4869, 0.8615, 0.2015], ["H", 0.3313, 0.8793, 0.2514], ["H", 0.8254, 0.7925, 0.2083], ["H", 0.5481, 0.9981, 0.8395], ["H", 0.979, 0.2706, 0.7973], ["H", 0.3576, 0.1756, 0.9294], ["H", 0.1133, 0.2754, 0.8174]]}, "structure_after_r2scan": {"lattice_angstrom": [[11.0, 0.0, 0.0], [-5.5, 9.526, 0.0], [0.0, 0.0, 26.785]], "sites_fractional": [["Mo", 0.2073, 0.714, 0.0684], ["S", 0.875, 0.3811, 0.0104], ["S", 0.8765, 0.3803, 0.1264], ["Mo", 0.373, 0.0467, 0.068], ["S", 0.0401, 0.7142, 0.0105], ["S", 0.041, 0.7138, 0.1273], ["Mo", 0.2077, 0.2141, 0.069], ["S", 0.8739, 0.8809, 0.0109], ["S", 0.8748, 0.8822, 0.1272], ["Mo", 0.3745, 0.548, 0.0691], ["S", 0.0414, 0.214, 0.0105], ["S", 0.0415, 0.2149, 0.1275], ["Mo", 0.5411, 0.8815, 0.069], ["S", 0.2087, 0.5479, 0.0102], ["S", 0.208, 0.5485, 0.1273], ["Mo", 0.5406, 0.3808, 0.069], ["S", 0.2057, 0.0467, 0.0105], ["S", 0.2078, 0.0476, 0.1275], ["Mo", 0.7075, 0.7144, 0.0692], ["S", 0.3741, 0.381, 0.0108], ["S", 0.3743, 0.3811, 0.1276], ["Mo", 0.8743, 0.0483, 0.069], ["S", 0.5413, 0.7146, 0.0109], ["S", 0.5408, 0.715, 0.1276], ["Mo", 0.7081, 0.2139, 0.0687], ["S", 0.3744, 0.8805, 0.01], ["S", 0.3731, 0.8808, 0.1266], ["Mo", 0.8743, 0.5474, 0.0689], ["S", 0.5412, 0.2145, 0.0104], ["S", 0.5395, 0.2124, 0.1262], ["Mo", 0.0406, 0.8807, 0.0691], ["S", 0.7074, 0.5478, 0.0108], ["S", 0.7071, 0.5471, 0.1273], ["Mo", 0.0426, 0.3815, 0.0685], ["S", 0.7078, 0.0475, 0.0105], ["S", 0.7074, 0.0479, 0.1276], ["O", 0.3259, 0.3268, 0.8068], ["O", 0.5299, 0.1578, 0.3874], ["O", 0.8706, 0.4862, 0.4288], ["Ta", 0.8467, 0.5648, 0.3681], ["O", 0.5047, 0.6126, 0.307], ["Sr", 0.0954, 0.494, 0.4016], ["O", 0.8787, 0.2856, 0.3581], ["O", 0.7453, 0.1657, 0.445], ["Ta", 0.4016, 0.1001, 0.6369], ["O", 0.767, 0.1871, 0.5951], ["Ta", 0.6864, 0.1458, 0.3672], ["Sr", 0.2627, 0.9935, 0.5192], ["O", 0.8152, 0.4767, 0.539], ["O", 0.7952, 0.523, 0.7097], ["O", 0.0012, 0.9327, 0.7217], ["Sr", 0.0012, 0.8101, 0.2879], ["O", 0.5592, 0.5367, 0.605], ["Sr", 0.3625, 0.2377, 0.3693], ["O", 0.2924, 0.6082, 0.459], ["O", 0.7789, 0.7415, 0.2417], ["O", 0.1498, 0.5209, 0.7197], ["O", 0.1384, 0.0265, 0.3367], ["O", 0.9117, 0.4016, 0.7769], ["O", 0.0646, 0.271, 0.4522], ["Ta", 0.8918, 0.7409, 0.7274], ["O", 0.5061, 0.892, 0.2288], ["O", 0.4622, 0.2143, 0.5826], ["Sr", 0.715, 0.4008, 0.6239], ["O", 0.2097, 0.4267, 0.2461], ["Sr", 0.894, 0.3117, 0.2677], ["O", 0.0486, 0.6247, 0.6399], ["O", 0.3032, 0.8715, 0.443], ["Sr", 0.6938, 0.9025, 0.2797], ["O", 0.7831, 0.0845, 0.7188], ["Sr", 0.5544, 0.4764, 0.7498], ["O", 0.5542, 0.7954, 0.4629], ["O", 0.4099, 0.2667, 0.2768], ["Sr", 0.2826, 0.3418, 0.6142], ["O", 0.246, 0.9007, 0.2593], ["O", 0.0244, 0.7824, 0.4992], ["O", 0.7034, 0.6138, 0.4747], ["O", 0.5452, 0.9889, 0.8021], ["O", 0.8728, 0.34, 0.6751], ["O", 0.8315, 0.7316, 0.3595], ["Sr", 0.4674, 0.5683, 0.5174], ["O", 0.2644, 0.1378, 0.662], ["O", 0.5578, 0.7174, 0.681], ["Ta", 0.307, 0.5137, 0.3038], ["O", 0.2848, 0.0519, 0.794], ["Ta", 0.6594, 0.7243, 0.6224], ["O", 0.5437, 0.2074, 0.6834], ["Ta", 0.8551, 0.1588, 0.6572], ["O", 0.0429, 0.2613, 0.8023], ["Sr", 0.0, 0.1383, 0.3689], ["O", 0.4097, 0.6904, 0.7633], ["O", 0.9282, 0.106, 0.2791], ["O", 0.7016, 0.3318, 0.219], ["Ta", 0.7187, 0.9835, 0.4595], ["Sr", 0.6274, 0.3472, 0.4581], ["Ta", 0.2044, 0.2527, 0.4881], ["O", 0.5341, 0.9788, 0.5136], ["O", 0.5711, 0.7857, 0.5721], ["O", 0.0372, 0.6982, 0.7476], ["Ta", 0.9694, 0.5038, 0.7203], ["Sr", 0.4862, 0.1132, 0.2404], ["Sr", 0.3008, 0.8684, 0.3496], ["Sr", 0.1583, 0.182, 0.7362], ["O", 0.7531, 0.7104, 0.7726], ["O", 0.2289, 0.3673, 0.35], ["Sr", 0.6779, 0.2144, 0.7562], ["Sr", 0.6534, 0.8633, 0.7599], ["Ta", 0.8467, 0.655, 0.5198], ["O", 0.6398, 0.4616, 0.3742], ["Ta", 0.3702, 0.7865, 0.484], ["Ta", 0.3454, 0.6071, 0.7004], ["O", 0.3616, 0.1744, 0.9025], ["O", 0.8574, 0.5131, 0.3026], ["O", 0.5657, 0.3073, 0.8087], ["O", 0.2974, 0.5997, 0.6272], ["O", 0.3188, 0.7944, 0.6859], ["O", 0.6542, 0.9607, 0.3778], ["O", 0.224, 0.397, 0.5351], ["O", 0.2527, 0.6342, 0.3291], ["Sr", 0.2902, 0.8358, 0.7717], ["O", 0.8506, 0.9489, 0.4326], ["Sr", 0.6116, 0.6685, 0.395], ["O", 0.3489, 0.4385, 0.7021], ["Sr", 0.9331, 0.3142, 0.5177], ["O", 0.4958, 0.9814, 0.6166], ["O", 0.0538, 0.7021, 0.3682], ["Ta", 0.634, 0.987, 0.5744], ["O", 0.2302, 0.9164, 0.6112], ["Sr", 0.0252, 0.9682, 0.6198], ["Sr", 0.0351, 0.8827, 0.4167], ["Sr", 0.1689, 0.1781, 0.2572], ["O", 0.2755, 0.7552, 0.5463], ["O", 0.6539, 0.1192, 0.2982], ["O", 0.1587, 0.1312, 0.546], ["O", 0.8138, 0.7405, 0.6629], ["O", 0.2051, 0.1057, 0.4468], ["O", 0.8151, 0.7541, 0.5701], ["Ta", 0.3844, 0.2106, 0.8312], ["Sr", 0.6259, 0.4836, 0.2737], ["O", 0.7961, 0.0386, 0.524], ["O", 0.3997, 0.3643, 0.4676], ["Ta", 0.2321, 0.7366, 0.622], ["O", 0.7677, 0.9652, 0.6259], ["O", 0.0374, 0.1981, 0.6534], ["H", 0.7552, 0.4105, 0.1973], ["H", 0.4498, 0.8029, 0.2126], ["H", 0.2736, 0.8423, 0.2411], ["H", 0.787, 0.7569, 0.2063], ["H", 0.5497, 0.0064, 0.8374], ["H", 0.998, 0.3178, 0.7945], ["H", 0.4104, 0.2372, 0.9295], ["H", 0.1326, 0.3248, 0.8175]]}, "definitions": "The barrier for holes is the channel's valence edge less the insulator's, and that for electrons is the insulator's conduction edge less the channel's. By our own rule, the glass's valence edge passes over one filled level for every 20 anions, which in oxides usually puts it 0.2 to 0.7 eV under the highest, and with nitrogen can put it further. Its conduction edge passes over up to as many empty levels that are spread over fewer than ten atoms.", "run_times": ["r²SCAN and HSE06 on the channel in our DFT code, 2 runs (3 to 12 atoms): 8 to 30 s each on 16 vCPUs (AMD EPYC, Intel Xeon).", "melt, quench and vibrations of the glass with PET-MAD, 6 runs (104 atoms): 2,223 to 2,954 s each on 4 vCPUs (AMD EPYC).", "r²SCAN relaxation of the glass in our DFT code, 6 runs (104 atoms): 167 to 684 s each on 16 vCPUs (AMD EPYC).", "levels of the glass in our DFT code, once with HSE06 and twice with dielectric-dependent PBE0, 6 runs (104 atoms): 292 to 450 s each on 16 vCPUs (AMD EPYC).", "melt and quench of the film with PET-MAD, 16 runs (116 atoms): 788 to 2,060 s each on 4 vCPUs (AMD EPYC, Intel Xeon).", "relaxation of the sheet on the film with PET-MAD and D3, 16 runs (152 atoms): 304 to 1,054 s each on 4 vCPUs (AMD EPYC, Intel Xeon).", "r²SCAN+rVV10 relaxation of the stack in our DFT code, 16 runs (152 atoms): 74 to 151 s each on 16 vCPUs (AMD EPYC, Intel Xeon)."]}